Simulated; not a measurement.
{"formula": "PtSc7Br12", "space_group": "R-3", "property": "relaxed structure and formation energy", "method": {"name": "r²SCAN+rVV10", "program": "dft"}, "notes": ["A learned potential took the relaxation's first steps, and DFT finished it. No distortion of lower symmetry was looked for, except any that an order of spins or orbitals brings, so the crystal may be unstable against one.", "The values with spin–orbit coupling rest on a further run, with no atom moved and the spins started along c. All the others leave it out.", "The hull is built from a list of measured and predicted phases of these elements, in the same method. Most of those were relaxed by a learned potential and then loosely by DFT, which in a few left the potential's cell as it was.", "In our tests the cohesive energies of 22 transition metals missed by 0.4 eV per atom on average, and a compound carries its elements' errors in proportion.", "A label such as Sc1 counts that element's sites, in the structure's order.", "The formation energy is relative to fcc Pt, hcp Sc (ferromagnetic in r²SCAN+rVV10, unlike the real metal; the moments lower that metal by about 40 meV per Sc atom) and solid Br₂.", "Our list of phases has no other structure of this formula, so none was compared.", "Without a U, the gap in r²SCAN+rVV10 of a compound with moments on an open d shell can be several times too narrow.", "r²SCAN+rVV10 can choose the wrong magnetic order, or give one to a crystal that really has none."], "caution": "Some of these results are doubtful; see the notes after them.", "values": {"formation_energy_eV_per_atom": -1.758, "energy_above_hull_meV_per_atom": 0, "cohesive_energy_eV_per_atom": 4.43, "band_gap_eV": 0.34, "gap_is_direct": false, "least_direct_gap_eV": 0.42, "density_g_per_cm3": 4.59, "volume_Å3_per_atom": 26.55, "magnetic_order": "ferromagnetic", "kind_of_order_is_decided_in_this_method": false, "net_moment_μB_per_formula_unit": 1.0, "formation_energy_with_spin_orbit_eV_per_atom": -1.756, "band_gap_with_spin_orbit_eV": 0.34, "dimensions_of_bonding": 3, "is_polar": false, "nearest_neighbours_Å": {"Pt–Sc": 2.54, "Sc–Br": 2.72}, "neighbours": {"Pt": "6 Sc at 2.54 Å [octahedron]", "Sc1": "6 Br at 2.72 Å [ScBr₆ octahedron]", "Sc2": "1 Pt at 2.54 Å and 5 Br at 2.73 to 2.85 Å", "Br1": "3 Sc (1 at 2.73, 1 at 2.80 and 1 at 2.85 Å)", "Br2": "3 Sc (1 at 2.72, 1 at 2.77 and 1 at 2.79 Å)"}, "shortest_distances_of_other_pairs_Å": {"Sc–Sc": 3.59}, "lowest_mixture_of_other_formulas": [{"formula": "PtSc6Br10", "space_group": "P-1", "share_of_atoms": 0.85, "formation_energy_eV_per_atom": -1.751, "structure_is_by_analogy": true}, {"formula": "ScBr2", "space_group": "R3m", "share_of_atoms": 0.15, "formation_energy_eV_per_atom": -1.782, "structure_is_from": "Alexandria"}], "energy_above_that_mixture_meV_per_atom": -2}, "structure": {"cell": {"a": 13.921, "c": 9.49}, "sites": [["Pt", "3a", 0, 0, 0], ["Sc", "3b", 0, 0, 0.5], ["Sc", "18f", 0.0468, 0.1669, 0.8459], ["Br", "18f", 0.0216, 0.5862, 0.6604], ["Br", "18f", 0.0515, 0.1809, 0.3377]], "relaxed_in": "r²SCAN+rVV10", "before_relaxation": {"source": "a guess, made by putting other elements into another crystal's structure, and relaxing or resizing it with learned potentials", "space_group": "R-3", "cell": {"a": 14.146, "c": 9.632}, "sites": [["Pt", "3a", 0, 0, 0], ["Sc", "3b", 0, 0, 0.5], ["Sc", "18f", 0.046, 0.1661, 0.85], ["Br", "18f", 0.0222, 0.5853, 0.657], ["Br", "18f", 0.0502, 0.1739, 0.3398]]}}, "notes_on_the_results": {"notes": ["Through its 6 Br, Sc1 shares edges with 6 Sc. Through its 5 Br, Sc2 shares edges with 2 Sc, and corners with 6 Sc (Sc–Br–Sc 81 to 177°). That count leaves out Pt.", "The relaxed crystal is itself among the listed phases, one built by analogy with a form of NiSc₇Br₁₂.", "The magnetic order is undecided, since the lowest states are too close to rank with confidence. The spins lie 8.6 Å or more apart and hardly couple, so they would be paramagnetic at all but the lowest temperatures.", "The band gap is indirect, from the zone-boundary point k = (0, 1, 0.5) to the zone-boundary point k = (0.5, 0.5, 0). Both edges of the gap belong to the majority spin. The least direct gap within one spin lies at a point near k = (0.42, 0.5, 0.05). Here k is in the reciprocal axes of the conventional cell.", "Spin–orbit coupling changes the gap by at most a third, and on average narrows the direct gaps by under a third of the least one, so the bands are taken not to be inverted by it."], "on_the_method": {"known_error": "On compounds with a large volume per atom in our tests, it missed measured formation enthalpies by 0.06 eV per atom and volumes by 1.7% on average. Its competing phases and elements may have used any of our builds. Put on one zero, their energies agreed within 0.13 meV per atom in nine of ten, but about one magnetic run in fifty ended in another state."}}, "run_times": {"relaxation_and_ground_state": ["The learned potential PET-MAD, first guess at the structure, which DFT may not use (20 atoms): 17 s on 4 vCPUs (AMD EPYC).", "r²SCAN+rVV10 single point, 10 runs: from 7 s (20 atoms, 54 k-points, light settings) to 3.3 min (40 atoms, 64 k-points, spin-polarised) on 16 vCPUs, summing to 6.8 min.", "r²SCAN+rVV10 relaxation (20 atoms, 32 k-points, spin-polarised, 5 steps): 62 s on 16 vCPUs (Intel Xeon).", "r²SCAN+rVV10 single point with band energies, 3 runs (20 atoms, spin-polarised): from 18 s (3×3×3 k-mesh, bands at 16 k-points) to 45 s (128 k-points, bands at 52 k-points) on 16 vCPUs (Intel Xeon), summing to 1.7 min.", "r²SCAN+rVV10+SOC single point with band energies, 2 runs (20 atoms, 3×3×3 k-mesh): 26 s (with a search for the band edges over many further k-points) and 47 s (bands at 16 k-points) on 16 vCPUs (Intel Xeon).", "Together these used 2.9 vCPU-hours."]}}